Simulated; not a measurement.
{"formula": "SrZnFe(PO4)2", "space_group": "P-1", "property": "band gap and magnetic moments under pressure", "method": {"name": "r²SCAN+U (U = 2.5 eV on Fe), from cells of slightly less and more volume with the shape and atoms relaxed, at 0 K", "program": "dft", "known_error": "In our tests of r²SCAN on nine mostly stiff crystals without moments, the gap's dE/d ln V was on average 1.0 eV from the measured one and its dE/dP 7 meV per GPa, though a soft crystal's error per GPa can be many times that, and those tests say nothing of a magnet's slopes."}, "notes": ["The remaining notes are on the crystal's structure and ground state.", "In our tests on oxides, the gap in r²SCAN with a U missed measured ones by 0.5 eV on average, and was about as often too wide as too narrow.", "r²SCAN+U can choose the wrong magnetic order, or give one to a crystal that really has none."], "caution": "Some of these results are doubtful; see the notes after them.", "structure": {"cell": {"a": 5.466, "b": 6.814, "c": 9.399, "alpha": 107.44, "beta": 105.84, "gamma": 98.02}, "sites": [["Sr", "2i", 0.1946, 0.2478, 0.4498], ["Zn", "2i", 0.3543, 0.2454, 0.86], ["Fe", "2i", 0.0721, 0.786, 0.9448], ["P", "2i", 0.1655, 0.6913, 0.2721], ["P", "2i", 0.4581, 0.7775, 0.7989], ["O", "2i", 0.0217, 0.3041, 0.8869], ["O", "2i", 0.1027, 0.8475, 0.4034], ["O", "2i", 0.1017, 0.4645, 0.2698], ["O", "2i", 0.262, 0.9244, 0.8094], ["O", "2i", 0.2574, 0.0857, 0.1389], ["O", "2i", 0.389, 0.6315, 0.6298], ["O", "2i", 0.4262, 0.6586, 0.9144], ["O", "2i", 0.4555, 0.7581, 0.286]], "relaxed_in": "r²SCAN+U (U = 2.5 eV on Fe)", "starting_structure": "a calculated one from the Materials Project"}, "values": {"gap_slope_with_pressure_meV_per_GPa": 10.1, "gap_slope_with_log_volume_eV": -0.87, "least_direct_gap_slope_with_log_volume_eV": -0.91, "log_moment_slope_with_log_volume": 0.01, "hydrostatic_bulk_modulus_GPa": 86.3}, "ground_state": {"method": "r²SCAN+U", "program": "dft", "energy_above_hull_meV_per_atom": 9, "band_gap_eV": 3.19, "magnetic_order": "antiferromagnetic"}, "notes_on_the_results": {"notes": ["With 2% less and more volume (steps of 0.02 in ln V), and the shape and atoms relaxed, in the same magnetic order, the pressure changes by +1.82 and −1.63 GPa, which is a bulk modulus of 86.3 GPa. Each 1% of volume changes a by 0.24%, b by 0.50% and c by 0.25%, and the angles too.", "The r²SCAN+U gap changes by +15 meV when squeezed and by −20 meV when stretched, so dE/d ln V is −0.87 eV and dE/dP is 10.1 meV per GPa.", "The least direct gap changes by +16 meV when squeezed and by −20 meV when stretched, so its dE/d ln V is −0.91 eV and its dE/dP is 10.6 meV per GPa.", "The integral of the spin density's size, which is 0.31 μB per atom, changes by −0.03% when squeezed and by +0.02% when stretched, so d ln m/d ln V is 0.01.", "A slope of under 1 eV in the volume is within the method's error, so even its sign is unsure."]}, "run_times": {"this_property": ["r²SCAN+U relaxation in a fixed cell, 9 runs (52 atoms, 64 k-points, spin-polarised): from 88 s (2 steps) to 3.9 min (6 steps) on 16 vCPUs (AMD EPYC), summing to 25 min.", "r²SCAN+U single point with band energies, 3 runs (52 atoms, 64 k-points, bands at 64 k-points, spin-polarised): 1.8 min each on 16 vCPUs (AMD EPYC), summing to 5.3 min.", "Together these used 8.1 vCPU-hours."]}}